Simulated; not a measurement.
{"formula": "TaCo2", "space_group": "Fd-3m", "property": "relaxed structure and ground state", "method": {"name": "AM05", "program": "VASP 6.6.1", "in_general": "The crystal is relaxed with density functional theory in VASP, a plane-wave PAW code, using AM05, a GGA functional, with spin. DFT starts from a learned potential's guess (PET-MAD or PET-OMat) where that lies near the starting structure, and from the starting structure too where the guess goes far. A few collinear magnetic orders are tried wherever a moment survives, and the relaxation keeps the starting symmetry unless such an order lowers it. All this is at 0 K, for perfectly ordered crystals, without zero-point energy, spin–orbit coupling, a Hubbard U or long-range dispersion forces. VASP gives the energies, forces and stresses, and our own optimiser moves the atoms and the cell, with the stress corrected for the finite cutoff."}, "caution": "Some of these results are doubtful; see the notes after them.", "values": {"volume_Å3_per_atom": 12.16, "density_g_per_cm3": 13.6, "formation_energy_eV_per_atom": -0.267, "band_gap_eV": 0.0, "magnetic_order": "ferromagnetic", "net_spin_moment_μB_per_formula_unit": 0.59, "largest_atomic_spin_moment_μB": 0.31}, "structure": {"origin_choice": 2, "cell": {"a": 6.634}, "sites": [["Ta", "8a", 0.125, 0.125, 0.125], ["Co", "16d", 0.5, 0.5, 0.5]], "relaxed_in": "AM05", "starting_structure": "a measured one from the Crystallography Open Database", "before_relaxation": {"space_group": "Fd-3m", "origin_choice": 2, "cell": {"a": 6.71}, "sites": [["Ta", "8a", 0.125, 0.125, 0.125], ["Co", "16d", 0.5, 0.5, 0.5]]}}, "measured": ["Measured at an unlisted temperature: a = 6.710 Å (Dopovidi Akademii Nauk Ukrains'koi RSR, Seriya A: Fiziko-Tekhnichni ta Matematichni Nauki, page 852, 1971; COD 1525074). The relaxed volume is 3.4% smaller."], "notes_on_the_results": {"notes": ["Relaxed TaCo₂: space group Fd-3m, 6 atoms in the primitive cell, 12.16 Å³ per atom, 13.60 g/cm³", "Neighbours: Ta has 12 Co at 2.75 Å and 4 Ta at 2.87 Å. Co has 6 Co at 2.35 Å and 6 Ta at 2.75 Å [icosahedron].", "Formation energy: −0.267 eV per atom, from bcc Ta (space group Im-3m) and ferromagnetic hcp Co (space group P6_3/mmc).", "Magnetism: undecided, since the lowest states are too close to rank with confidence. One has no moments, and the results here are for another, which is ferromagnetic, with a net moment of 0.59 μB per formula unit (μ₀M = 0.188 T). The moments within atomic spheres, whose radii are about 0.4 of each atom's shortest bond and so grow with it, are Co 0.31 μB. DFT often gives a metal weak moments that the real one lacks, so these may not be real.", "This is the lowest state found from seven collinear starts. On the structure relaxed from parallel spins, rougher runs with fewer k-points give the states these energies in meV per Co: parallel, 0; no moments, +3.1. With the full k-points, and relaxed only where that promised a gain, the best other state lies 4.0 meV per Co higher.", "Band gap (AM05): none, so it is a metal. The density of states at the Fermi level, averaged over about 0.1 eV, is 1.36 per eV per atom. Its spin polarisation is 24%, in favour of the minority spin."]}, "run_times": {"this_calculation": ["VASP, AM05 single point, 12 runs: from 20 s (6 atoms, 7×7×7 k-mesh, light settings) to 4.4 min (12 atoms, 256 k-points, spin-polarised, light settings) on 16 vCPUs, summing to 16 min.", "The learned potential PET-OMat, finite-difference Hessian to precondition DFT's relaxation (6 atoms): 11 s on 4 vCPUs (Intel Xeon).", "VASP, AM05 relaxation (6 atoms, 7×7×7 k-mesh, spin-polarised, 3 steps): 2.1 min on 16 vCPUs (AMD EPYC).", "VASP, AM05 single point with band energies (6 atoms, 9×9×9 k-mesh, bands at 68 k-points, spin-polarised): 75 s on 16 vCPUs (Intel Xeon).", "Together these used 5.2 vCPU-hours."]}}